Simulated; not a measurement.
{"formula": "CaBi2F11", "space_group": "Ibam", "property": "optical response and colour of a metal", "method": {"name": "r²SCAN", "program": "dft", "known_error": "In our tests on 21 metals, its reflectance near 633 nm missed the measured one by 4 percentage points in the median, but by 19 to 28 in copper, TiN and AuAl₂, and in an earlier test by 38 in VN."}, "notes": ["The spectrum is that of independent particles, without local fields or spin–orbit coupling. The free electrons' damping isn't calculated, but taken as 0.1 eV. The transitions between bands are smeared by 0.1 eV, and their lifetimes, which would smooth peaks and dips, are left out.", "A reflectance is a flat surface's at normal incidence, and the colour is that of its mirror reflection in daylight. They and ε are means over polarisations. The film is free-standing and has that mean ε, and the sunlight is AM1.5G. The sphere is far smaller than the wavelength, and a value for a range is a mean over photon energy. The dip is the lowest clear local minimum from 390 to 750 nm, and its place is only rough.", "The lowest plasmon is taken as the first energy at which ε₁ rises through zero with an ε₂ under 2, or under 5 if that zero is sharp. The strongest peak of energy loss can lie far higher."], "caution": "The crystal's structure or ground state is in some doubt; see the notes after the results.", "values": {"unscreened_plasma_energy_of_free_electrons_eV": 1.62, "least_unscreened_plasma_energy_over_polarisations_eV": 0.53, "polarisation_of_plasmon_and_onset": "along b", "lowest_plasmon_eV": 1.47, "interband_onset_eV": 0.65, "width_of_clear_window_above_plasmon_eV": 3.83, "reflectance_percent": {"450 nm": 7, "550 nm": 5, "633 nm": 3, "650 nm": 3}, "permittivity_at_633_nm": {"ε1": 2.0, "ε2": 0.06}, "dip_in_reflectance": {"wavelength_nm": 700, "reflectance_percent": 2}, "interband_ε2": {"0.5 eV": 0.08, "0.75 eV": 1.9, "1 eV": 2.1, "1.25 eV": 0.8, "1.5 eV": 0.21, "2 eV": 0.02, "3 eV": 0.89, "5 eV": 0.35}, "colour_CIELAB": {"L*": 26, "a*": -4, "b*": -11, "C*": 12}, "sunlight_absorbed_by_an_opaque_piece_percent": 85, "daylight_through_a_10_nm_film_percent": 98, "width_of_hyperbolic_range_eV": 0.36, "absorption_of_a_small_sphere_in_water_um2_per_um3": {"400 to 700 nm": 3.1, "700 to 1350 nm": 11}, "mean_interband_ε2_from_800_to_2500_nm": 1.2}, "structure": {"cell": {"a": 8.078, "b": 10.159, "c": 10.775}, "sites": [["Ca", "4a", 0, 0, 0.25], ["Bi", "8j", 0.1435, 0.3186, 0], ["F", "4d", 0.5, 0, 0], ["F", "8j", 0.1281, 0.7159, 0], ["F", "16k", 0.1025, 0.184, 0.1403], ["F", "16k", 0.2327, 0.0722, 0.3672]], "relaxed_in": "r²SCAN", "starting_structure": "a calculated one from the Alexandria database"}, "ground_state": {"method": "r²SCAN", "program": "dft", "energy_above_hull_meV_per_atom": 60, "magnetic_order": "none"}, "notes_on_the_results": {"notes": ["The free electrons' plasma energy is 1.62 eV (1.9 along a, 2.0 along b and 0.5 along c). The plasmon is given for light polarised along b, where the crystal conducts best. With the transitions between bands, the lowest plasmon lies at 1.47 eV, where that polarisation's ε₁ rises through zero and ε₂, with the free electrons' part, is 0.64. By axis, the lowest plasmons are: 1.50 eV along a, 1.47 eV along b and 0.30 eV along c.", "Up to 8 eV, the mean ε₂ of the transitions between bands has local peaks of 2.6 at 0.9 eV, 0.91 at 2.9 eV, 3.0 at 5.6 eV and 3.3 at 6.2 eV. For light polarised along b, the ε₂ of the transitions between bands first reaches 1 at 0.65 eV. It stays under 1 from the plasmon up to 5.30 eV, which is a clear window of 3.83 eV.", "At 633 nm, depending on the polarisation, it reflects 1% along a, 1% along b and 7% along c, a contrast of 6 points.", "Between 0.5 and 5 eV, a small sphere of it in water absorbs with its most prominent peak at 1.14 eV, where its cross-section for each volume is 22 μm² per μm³ and ε is −1.9 + 2.3i for the polarisation that absorbs most. The sphere's plasmon needs ε₁ near −3.5 and a small ε₂.", "From 0.35 eV to 0.71 eV the crystal is hyperbolic: ε₁ is negative for one polarisation and positive for another, and in both larger in size than ε₂. The loss matters least at 0.48 eV, where ε is −10 + 3.2i along a, −13 + 3.5i along b and 1.7 + 0.25i along c. Its lower end is set by the positive ε₁, and just beyond it ε is 0.53 + 0.67i along c. Its upper end is set by the negative ε₁, and just beyond it ε is −2.6 + 2.8i along b. The next widest such range is from 1.22 to 1.42 eV.", "The remaining notes are on the crystal's structure and ground state.", "The ground state's Fermi level lies about 0.9 eV above a gap of about 1.3 eV, with 2 electrons between them for every 28 atoms.", "By the formula's charges, its Bi has a partly filled s shell, so in the real crystal those ions may split into two valences and open a gap. In our tests BaBiO₃, SrBiO₃ and BiO₂ were metals with one Bi site, but had gaps in lower forms with two."]}, "run_times": {"this_property": ["r²SCAN single point with independent-particle optics (28 atoms, 144 k-points, 72-point k-mesh for the optics, 261 bands, k·p interpolation between the k-points): 60 s on 16 vCPUs (AMD EPYC)."]}}